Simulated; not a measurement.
{"property": "core-level binding energies and their shifts (XPS)", "surface": "hydroxylated β-Ga₂O₃(010), with 5.8 terminal OH and 5.8 bridging OH per nm²", "species": "HCOOH (formic acid), after a reaction on the surface. It is split into CHO2 (bonded to the surface's Ga) and H (bonded to the surface's O). Within the adsorbate 1 O–H bond opened.", "structure_from": "r²SCAN+rVV10 in our DFT code relaxed it, after a search with a learned potential. That search was for the whole adsorbate and met this product on the way, so other products may lie lower, and the barrier to it wasn't calculated. In that functional it lies at -1.42 eV from the clean slab and the free adsorbate.", "series": ["Core levels of the products of the adsorption of HCOOH on hydroxylated crystalline oxides, changing the oxide", "Core levels of the products of the adsorption of HCOOH on β-Ga₂O₃(010), changing how the surface is ended"], "slab": "The slab was cut from the bulk crystal, with 6 planes, of which the lowest 2 are held. Water was split on it, at places that were sought with the learned potential PET-MAD and ranked in r²SCAN+rVV10. Its back has the same ending, which is held too. Here its cell has 34 H, 90 O, 48 Ga and C in all, on 1.37 nm², which makes 0.73 of the added species per nm². The clean face is metastable, as a rearranged form of a slab of 168 atoms lies about 0.9 eV lower in r²SCAN+rVV10.", "definition": "A binding energy is the energy that takes one electron out of that atom's core shell, with the other electrons relaxed and the nuclei held, as in the main line of an X-ray photoelectron spectrum (XPS). It counts from the clean face's vacuum level, with the substrate's own lines held where they are on the clean face, as spectra are aligned in practice. A measured spectrum counts from the sample's Fermi level, and so lies several eV lower, so it's the distances between the lines here, the substrate's included, that compare with one. A shift is this line less the other, so that a positive one is a higher binding energy. Its initial-state part is the change in the depth of the shell's Kohn–Sham level without a hole, and its final-state part is the rest, which is negative where the hole is better screened. Satellites, multiplets and vibrations are left out.", "method": "Plane-wave PAW DFT in VASP 6.6.1, in r²SCAN, HSE06 and PBEsol, all on that one structure, with a cutoff of 450 eV, real-space projectors, Gaussian smearing of 0.05 eV, the Γ point, and the Coulomb kernel cut off across the vacuum. The PAW files are H, O, Ga_d and C. Each energy is the difference of two self-consistent total energies, with and without the hole (ΔSCF). The hole is spherical and has no spin, and the rest of the core is frozen. The runs have no spin. The electron leaves the slab. Our own classical correction turns the thin slab, with a hole in every cell, into a thick solid with one hole. It treats the hole as a charge in a layered dielectric (after Komsa and Pasquarello, Phys. Rev. Lett. 110, 095505, 2013), whose permittivity is the slab's own answer to a field in r²SCAN. With a hole the bands' fillings are held, with few or no empty bands, so VASP's warnings of too few bands and of their order are expected. The energy is minimised until a step gains under 3 meV, or for at most 16 steps (twice, if those still gain over 30), in PBEsol from the ground state's orbitals, and then in each other functional from the last one's. That aims at the state which grows out of the ground state, though where the hole pulls an empty level down, electrons can drift into it. Charges are Bader's, from critic2, and count the hole's own. They're only a rough guide to a shift, since a hole makes its atom's basin swell, and the border between two atoms of one element moves easily. So a species' gain of Bader electrons overstates what the hole draws from the slab, most of all where its atom is bonded to the surface. A bond here is a distance within about 0.4 Å of the sum of two covalent radii.", "scale": "The calculation gives only differences, so each functional is made to match one measured line of each element, which no shift depends on: O 1s at 539.9 eV in H2O gas (as given by Ozaki et al., 2016); C 1s at 290.84 eV in CH4 gas (as given by Wang and Chong, 2025); Ga 2p3/2 at 1116.4 eV from the Fermi level in gallium (as given by the X-Ray Data Booklet), with HSE06 made to match r²SCAN on GaMe3 gas instead. ", "known_errors": "Our lab check was on OH, water and small molecules on oxides, half of them on TiO₂. r²SCAN missed 14 measured shifts between two lines of one element in one sample by 0.30 eV on average, or 11% of their mean size (HSE06 by 0.31 eV and PBEsol by 0.29 eV), and by 1.1 at most, and had the right sign in 14 of the 14 of 0.2 eV or more. It missed 4 distances between lines of unlike elements by 0.34 eV on average, or 0.16% (HSE06 by 0.26 eV and PBEsol by 0.53 eV), and by 0.5 at most. That met our own marks. It had no case like this one, with such a species on this sort of substrate, so these values' errors may be larger. The scale of Ga is set in a metallic crystal, and carries over to other materials less well. On such scales r²SCAN's binding energies of gases were off from measurements by -0.1 to +0.1 eV for Sn, -1.2 to -0.3 eV for Ti, -1.1 to -0.3 eV for Cr, +0.3 to +0.4 eV for Fe and +0.2 to +0.9 eV for Co (at most 0.3%), and no other element was tested. A distance between such a line and another element's has that error too, and shifts between like compounds should be surer. On the molecules by which we chose the PAW files, r²SCAN's shifts differed on average from those of all-electron PySCF, whose whole core relaxes, by 0.03 eV for O (2%; 8 molecules; 0.05 eV in the final-state part alone), 0.05 eV for C (1%; 10 molecules; 0.03 eV in the final-state part alone) and 0.04 eV for Ga (2%; 4 molecules; 0.29 eV in the final-state part alone). In tests on a few insulators and semiconductors, a line moved by 0.03 eV on average and 0.16 at most with the holes twice as far apart, at the same coverage (21 holes, in PBEsol); by 0.03 eV on average and 0.10 at most with a thicker slab (9 holes, in PBEsol); by 0.01 eV on average and 0.08 at most with a finer k-mesh (15 holes, in PBEsol); by 0.03 eV on average and 0.13 at most with a cutoff of 600 eV and exact projectors (9 holes, in r²SCAN). Between our thin slabs of one compound, the distance of the substrate's own lines from each other varies by up to about 0.4 eV (0.7 in SrTiO₃). No shift of a surface species from a free molecule was checked against measurements, and such a one also has the error of the face's vacuum level. The lines are for this coverage, and include the field of the species in the other cells. In three PBEsol tests outside metals, a quarter of the coverage moved a line by 0.14 to 0.37 eV, or 14 to 27% of the species' change to the vacuum level. A line also depends on its structure: bonds 0.02 Å shorter moved one molecule's Hf 4f by 0.22 eV.", "substrate": {"about": "Its own lines are of a hole on one atom near the clean slab's middle, which is only 6 Å under its outermost atoms, moved by their initial-state shifts to the mean of that element's atoms there.", "binding_energy_eV": {"Ga 2p3/2": {"r²SCAN": 1122.49, "HSE06": 1122.66, "PBEsol": 1122.23}, "O 1s": {"r²SCAN": 535.74, "HSE06": 535.76, "PBEsol": 535.77}}, "standard_deviation_of_those_atoms'_levels_in_r²SCAN_eV": {"Ga": 0.1, "O": 0.19}, "electronic_permittivity_in_the_slab's_middle_in_r²SCAN": 3.7, "change_of_the_vacuum_level_from_the_clean_face's_in_r²SCAN_eV": 0.14}, "lines": [{"line": "O 1s", "atom": "O1", "which_is": "O in CHO2, bonded to C, and to Ga of the surface", "atoms_like_it_with_itself": 1, "bond_lengths_ang": {"C": [1.28], "surface Ga": [2.03]}, "hydrogen_bonds": ["accepted from O, 1.83 Å from the H"], "height_over_the_clean_face's_outermost_heavy_atom_ang": -0.4, "binding_energy_eV": {"r²SCAN": 537.2, "HSE06": 537.16, "PBEsol": 537.21}, "shifts": [{"from": "the substrate's own line", "eV": {"r²SCAN": 1.46, "HSE06": 1.4, "PBEsol": 1.44}, "initial-state_part_in_r²SCAN_eV": 0.6, "final-state_part_in_r²SCAN_eV": 0.86}, {"from": "free HCOOH's O bonded to C", "eV": {"r²SCAN": -1.68, "HSE06": -1.72, "PBEsol": -1.75}, "initial-state_part_in_r²SCAN_eV": 0.34, "final-state_part_in_r²SCAN_eV": -2.02}], "in_r²SCAN": {"bader_charge_without_and_with_the_hole_e": [-1.26, -0.74], "species'_gain_of_bader_electrons_with_the_hole": 0.22, "correction_for_the_hole's_images_already_included_eV": 2.51}}, {"line": "C 1s", "atom": "C2", "which_is": "C in CHO2, bonded to H and 2 O", "atoms_like_it_with_itself": 1, "bond_lengths_ang": {"H": [1.1], "O": [1.24, 1.28]}, "height_over_the_clean_face's_outermost_heavy_atom_ang": 0.5, "doubt": "Its energy was slow to settle, probably as electrons drifted into a level that the hole pulls down. So every functional's value may include some or all of that transfer, and a measured line may be split, or lie higher. ", "binding_energy_eV": {"r²SCAN": 293.78, "HSE06": 294.03, "PBEsol": 293.54}, "shifts": [{"from": "free HCOOH's C bonded to H and 2 O", "eV": {"r²SCAN": -1.95, "HSE06": -1.88, "PBEsol": -2.04}, "initial-state_part_in_r²SCAN_eV": -0.09, "final-state_part_in_r²SCAN_eV": -1.86}], "in_r²SCAN": {"bader_charge_without_and_with_the_hole_e": [1.68, 0.51], "species'_gain_of_bader_electrons_with_the_hole": 0.25, "correction_for_the_hole's_images_already_included_eV": 2.56}}, {"line": "O 1s", "atom": "O3", "which_is": "O in CHO2, bonded to C", "atoms_like_it_with_itself": 1, "bond_lengths_ang": {"C": [1.24]}, "hydrogen_bonds": ["accepted from O, 1.45 Å from the H"], "height_over_the_clean_face's_outermost_heavy_atom_ang": 1.0, "binding_energy_eV": {"r²SCAN": 537.15, "HSE06": 537.12, "PBEsol": 537.17}, "shifts": [{"from": "the substrate's own line", "eV": {"r²SCAN": 1.41, "HSE06": 1.37, "PBEsol": 1.39}, "initial-state_part_in_r²SCAN_eV": 0.33, "final-state_part_in_r²SCAN_eV": 1.08}, {"from": "free HCOOH's O bonded to C", "eV": {"r²SCAN": -1.73, "HSE06": -1.75, "PBEsol": -1.8}, "initial-state_part_in_r²SCAN_eV": 0.07, "final-state_part_in_r²SCAN_eV": -1.8}], "in_r²SCAN": {"bader_charge_without_and_with_the_hole_e": [-1.21, -0.69], "species'_gain_of_bader_electrons_with_the_hole": 0.22, "correction_for_the_hole's_images_already_included_eV": 2.59}}, {"line": "Ga 2p3/2", "atom": "Ga4", "which_is": "surface Ga bonded to 5 O, and to O of the species", "atoms_like_it_with_itself": 1, "bond_lengths_ang": {"O": [1.91, 1.92, 1.95, 1.98, 2.12], "species O": [2.03]}, "height_over_the_clean_face's_outermost_heavy_atom_ang": -1.7, "binding_energy_eV": {"r²SCAN": 1122.47, "HSE06": 1122.63, "PBEsol": 1122.23}, "shifts": [{"from": "the substrate's own line", "eV": {"r²SCAN": -0.02, "HSE06": -0.03, "PBEsol": 0.0}, "initial-state_part_in_r²SCAN_eV": -0.26, "final-state_part_in_r²SCAN_eV": 0.24}], "in_r²SCAN": {"bader_charge_without_and_with_the_hole_e": [2.01, 2.42], "correction_for_the_hole's_images_already_included_eV": 2.33}}, {"line": "O 1s", "atom": "O5", "which_is": "surface O bonded to 2 H and Ga", "atoms_like_it_with_itself": 1, "bond_lengths_ang": {"H": [0.97, 1.06], "Ga": [1.97]}, "hydrogen_bonds": ["donated to O, 1.45 Å from the H"], "height_over_the_clean_face's_outermost_heavy_atom_ang": -0.2, "binding_energy_eV": {"r²SCAN": 538.53, "HSE06": 538.55, "PBEsol": 538.38}, "shifts": [{"from": "the substrate's own line", "eV": {"r²SCAN": 2.79, "HSE06": 2.8, "PBEsol": 2.61}, "initial-state_part_in_r²SCAN_eV": 1.38, "final-state_part_in_r²SCAN_eV": 1.41}], "in_r²SCAN": {"bader_charge_without_and_with_the_hole_e": [-1.32, null], "correction_for_the_hole's_images_already_included_eV": 2.49}}], "agreement_of_the_functionals": {"shifts_whose_sign_they_agree_on": 6, "shifts_whose_sign_they_disagree_on": 0, "other_shifts_within_0.1_eV_of_zero_in_one_or_more": 1, "their_mean_span": "0.09 eV, or 6% of the shifts' mean size"}, "clean_face's_top_atoms'_binding_energies_in_r²SCAN_eV": ["O bonded to H and Ga, 0.2 Å deep: 536.30", "O bonded to H and Ga, 0.6 Å deep: 536.90", "Ga bonded to 4 O, 1.6 Å deep: 1122.52", "O bonded to H and 2 Ga, 1.7 Å deep: 536.92", "Ga bonded to 5 O, 1.9 Å deep: 1122.60", "Ga bonded to 6 O, 3.2 Å deep: 1122.49", "O bonded to 3 Ga, 1.9 Å deep: 535.66", "O bonded to 4 Ga, 3.3 Å deep: 535.92", "Ga bonded to 4 O, 3.4 Å deep: 1122.70"], "structure": {"about": "In Å, with z along the outward normal. The atoms with lines are numbered, and the rest of the species and the slab's nearest atoms follow.", "cell_ang": [[11.595, 0.0, 0.0], [-2.913, 11.854, 0.0], [0.0, 0.0, 23.0]], "atoms": ["O1 0.00 0.00 0.00", "C2 -0.29 -0.88 0.87", "O3 -1.43 -1.10 1.31", "Ga4 1.47 -0.18 -1.39", "O5 -3.35 0.02 0.17", "H 0.53 -1.51 1.25", "H -3.12 0.95 0.33", "H -2.54 -0.51 0.60", "H -0.92 1.36 -0.81", "O 2.99 -0.16 -0.23", "O 1.18 -2.08 -1.48", "O 2.60 -0.17 -2.98", "Ga -4.27 -0.17 -1.56", "O 1.26 1.79 -1.41", "O 0.01 -0.30 -2.92", "H -1.00 -2.59 -0.66", "H 2.79 -0.10 0.71", "H -4.01 2.27 -0.77", "H 1.78 2.30 -0.72", "O -4.56 1.73 -1.42", "O -1.52 1.74 -1.48", "H 3.83 1.28 -0.74", "O -4.58 -2.01 -1.43", "O -1.54 -2.25 -1.40", "H 4.10 -1.42 -0.87", "O -0.11 -4.24 0.22", "Ga -0.18 -2.30 -2.86", "Ga 1.37 -0.14 -4.46", "Ga 2.62 -3.17 -1.28", "H 1.91 -4.33 0.60"]}, "run_times": ["the ground state of a slab in VASP, in PBEsol and then r²SCAN and then HSE06, with its answer to a field (173 atoms): 3,182 s on 16 vCPUs (Intel Xeon).", "a core hole of a slab in VASP, in PBEsol and then r²SCAN and then HSE06, 5 runs (173 atoms): 2,286 to 3,514 s each on 16 vCPUs (AMD EPYC, Intel Xeon)."]}